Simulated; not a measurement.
{"formula": "PdAg", "space_group": "C2/m", "property": "Bader charges", "method": {"name": "r²SCAN, with Bader's analysis of the density", "program": "our DFT code", "known_error": "In our tests on over 100 crystals, our DFT code's and VASP's mean charges of an element differed by 0.01 e in the median, and by about 0.3 e at most, in perchlorates, where our DFT code's match a calculation with all the electrons."}, "notes": ["A Bader charge is not an oxidation state: in a salt it's usually smaller, and in an alloy it also counts how the atoms share the space.", "Our own script averages the atoms' charges, and gives any maximum of the density on a bond between two like atoms of a non-metal or metalloid to those atoms.", "Electrons between the atoms, as in an electride, count as an atom's unless the density has a maximum there."], "structure": {"cell": {"a": 9.372, "b": 2.842, "c": 4.886, "beta": 100.36}, "sites": [["Pd", "4i", 0.1273, 0, 0.3782], ["Ag", "4i", 0.377, 0, 0.1278]], "relaxed_in": "r²SCAN", "starting_structure": "a calculated one from the Alexandria database"}, "values": {"mean_charges_e": {"Pd": -0.12, "Ag": 0.12}, "mean_basin_volumes_Å3": {"Pd": 16.3, "Ag": 15.7}}, "ground_state": {"method": "r²SCAN", "program": "our DFT code", "energy_above_hull_meV_per_atom": 8, "magnetic_order": "none"}, "notes_on_the_results": {"notes": ["The remaining notes are on the crystal's structure and ground state.", "The crystal lies 8 meV per atom above another structure of this formula, one from the Materials Project in space group R-3m."]}, "run_times": {"this_property": ["Our DFT code, r²SCAN single point with Bader charges (4 atoms, 3,430 k-points): 12 s on 16 vCPUs (AMD EPYC)."]}}